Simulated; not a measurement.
{"formula": "TiNbGe2As2", "space_group": "P4mm", "property": "optical response and colour of a metal", "method": {"name": "r²SCAN", "program": "dft", "known_error": "In our tests on 21 metals, its reflectance near 633 nm missed the measured one by 4 percentage points in the median, but by 19 to 28 in copper, TiN and AuAl₂, and in an earlier test by 38 in VN."}, "notes": ["The spectrum is that of independent particles, without local fields or spin–orbit coupling. The free electrons' damping isn't calculated, but taken as 0.1 eV. The transitions between bands are smeared by 0.1 eV, and their lifetimes, which would smooth peaks and dips, are left out.", "A reflectance is a flat surface's at normal incidence, and the colour is that of its mirror reflection in daylight. They and ε are means over polarisations. The film is free-standing and has that mean ε, and the sunlight is AM1.5G. The sphere is far smaller than the wavelength, and a value for a range is a mean over photon energy.", "The lowest plasmon is taken as the first energy at which ε₁ rises through zero with an ε₂ under 2, or under 5 if that zero is sharp. The strongest peak of energy loss can lie far higher. Over 8 eV ε₁ often grazes zero, so the plasmon can be many eV wide, and another zero could have counted. Its energy hasn't been tested against measurement."], "structure": {"cell": {"a": 3.564, "c": 7.929}, "sites": [["Ti", "1a", 0, 0, 0], ["Nb", "1b", 0.5, 0.5, 0.4717], ["Ge", "2c", 0.5, 0, 0.7373], ["As", "1a", 0, 0, 0.3409], ["As", "1b", 0.5, 0.5, 0.1199]], "relaxed_in": "r²SCAN", "starting_structure": "a calculated one from the Open Quantum Materials Database"}, "values": {"unscreened_plasma_energy_of_free_electrons_eV": 3.37, "least_unscreened_plasma_energy_over_polarisations_eV": 1.91, "polarisation_of_plasmon_and_onset": "across c", "lowest_plasmon_eV": 19.3, "interband_onset_eV": null, "reflectance_percent": {"450 nm": 53, "550 nm": 49, "633 nm": 49, "650 nm": 49}, "permittivity_at_633_nm": {"ε1": 20, "ε2": 19}, "interband_ε2": {"0.5 eV": 30, "0.75 eV": 21, "1 eV": 17, "1.25 eV": 16, "1.5 eV": 12, "2 eV": 20, "3 eV": 28, "5 eV": 16}, "colour_CIELAB": {"L*": 76, "a*": 1, "b*": -4, "C*": 4}, "sunlight_absorbed_by_an_opaque_piece_percent": 50, "daylight_through_a_10_nm_film_percent": 19, "width_of_hyperbolic_range_eV": 0.0, "absorption_of_a_small_sphere_in_water_um2_per_um3": {"400 to 700 nm": 6.4, "700 to 1350 nm": 4.0}, "mean_interband_ε2_from_800_to_2500_nm": 18}, "ground_state": {"method": "r²SCAN", "program": "dft", "energy_above_hull_meV_per_atom": 61, "magnetic_order": "none"}, "notes_on_the_results": {"notes": ["The free electrons' plasma energy is 3.37 eV (3.9 across c and 1.9 along c). The plasmon is given for light polarised across c, where the crystal conducts best. That polarisation's ε₁ first rises through zero at 0.87 eV, but with an ε₂ of 22 that is too damped to count as a plasmon. The lowest zero that is sharp, or has little loss, is the plasmon at 19.30 eV.", "Up to 8 eV, the mean ε₂ of the transitions between bands has a local peak of 28 at 2.9 eV. For light polarised across c, the ε₂ of the transitions between bands is already over 1 at 0.3 eV, the lowest energy that is looked at, so no onset is given. A clear window, in which it stays under 1 just above the plasmon, is looked for only where the plasmon lies under 5 eV.", "At 633 nm, depending on the polarisation, it reflects 48% across c and 52% along c, a contrast of 4 points.", "Between 0.5 and 5 eV, a small sphere of it in water absorbs with its most prominent peak at 1.32 eV, where its cross-section for each volume is 4.9 μm² per μm³ and ε is 8.1 + 15i for the polarisation that absorbs most. By 5 eV that cross-section has risen further, to 32. The sphere's plasmon needs ε₁ near −3.5 and a small ε₂.", "From 0.3 eV, the lowest energy that is looked at, to 0.87 eV, ε₁ is negative for one polarisation and positive for another. But to count as hyperbolic it has to be larger in size than ε₂ in both, and no such range is 0.05 eV wide. Within that stretch it comes nearest at 0.54 eV, where ε is −26 + 40i across c and 16 + 24i along c."]}, "run_times": {"this_property": ["r²SCAN single point with independent-particle optics (6 atoms, 576 k-points, 83 bands, k·p interpolation between the k-points): 54 s on 4 vCPUs (AMD EPYC)."]}}